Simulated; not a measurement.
{"formula": "BiCu6S6", "space_group": "Cm", "property": "plasma frequency and Fermi velocity", "method": {"name": "r²SCAN", "program": "The DFT code and BoltzTraP2 26.3.1", "known_error": "In our tests on 28 metals, its plasma frequencies missed the measured ones by 13% in the median and were mostly too high, most of all in the magnets Fe and FeSn, at 1.7 and 2.6 times the measured."}, "notes": ["BoltzTraP2 interpolated the bands from 10530 irreducible k-points. The sums over the Fermi surface are at 300 K, without spin–orbit coupling. The plasma frequency is Drude's, unscreened. All electrons are taken to have one mean free path λ, which isn't calculated. Correlations that make electrons heavier are left out."], "structure": {"cell": {"a": 6.838, "b": 3.74, "c": 18.777, "beta": 91.15}, "sites": [["Bi", "2a", 0, 0, 0], ["Cu", "2a", 0.1247, 0, 0.3501], ["Cu", "2a", 0.3436, 0, 0.4585], ["Cu", "2a", 0.3501, 0, 0.2112], ["Cu", "2a", 0.4597, 0, 0.6844], ["Cu", "2a", 0.6359, 0, 0.5518], ["Cu", "2a", 0.6745, 0, 0.7921], ["S", "2a", 0.0259, 0, 0.2407], ["S", "2a", 0.307, 0, 0.5802], ["S", "2a", 0.3319, 0, 0.0885], ["S", "2a", 0.6539, 0, 0.4176], ["S", "2a", 0.6682, 0, 0.9108], ["S", "2a", 0.9859, 0, 0.7511]], "relaxed_in": "r²SCAN", "starting_structure": "a calculated one from the Materials Project"}, "values": {"plasma_frequency_eV": 2.61, "rms_fermi_velocity_1e5_m_per_s": 2.91, "resistivity_times_mean_free_path_1e-16_ohm_m2": 21.8, "lowest_plasma_frequency_eV": 1.54, "highest_plasma_frequency_eV": 3.45, "resistivity_times_mean_free_path_along_best_axis_1e-16_ohm_m2": 12.5, "resistivity_times_mean_free_path_along_worst_axis_1e-16_ohm_m2": 63.9}, "ground_state": {"method": "r²SCAN", "program": "dft", "energy_above_hull_meV_per_atom": 56, "magnetic_order": "none"}, "notes_on_the_results": {"notes": ["The plasma frequency is 3.45 eV along b, 2.49 at 2° from the normal to the bc plane and 1.54 at 2° from c, with a root mean square of 2.61. On their own k-mesh, these sums have 0.57 states per eV and atom at the Fermi level.", "The resistivity times λ is 12.5 × 10⁻¹⁶ Ω m² along b, 23.8 normal to the bc plane and 63.9 along c, with a harmonic mean of 21.8.", "The remaining notes are on the crystal's structure and ground state.", "The crystal's relaxation began in space group P1 with 13 atoms in the primitive cell, and ended within 0.03 Å of the higher symmetry of space group Cm."]}, "run_times": {"this_property": ["r²SCAN single point with band energies, 24 runs (13 atoms, 198 k-points): from 42 s (bands at 878 k-points) to 4.4 min (bands at 320 k-points) on 16 vCPUs, summing to 38 min.", "BoltzTraP2, band interpolation and Boltzmann transport, 3 runs (13 atoms): from 4 s (11 bands, 170 irreducible k-points) to 10 s (11 bands, 1,348 irreducible k-points) on 4 vCPUs (AMD EPYC), summing to 19 s.", "BoltzTraP2, band interpolation and Boltzmann transport, 2 runs (13 atoms, 11 bands): 26 s (3,571 irreducible k-points) and 4.7 min (10,530 irreducible k-points) on 32 vCPUs.", "Together these used 13 vCPU-hours."]}}